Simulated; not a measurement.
{"formula": "Zr7N8", "space_group": "P-1", "property": "electric field gradients and quadrupole couplings", "method": {"name": "r²SCAN", "program": "dft", "known_error": "In our tests on 74 crystals, 83 quadrupole couplings of various elements lay typically 10% from the measured ones, and within 25% four times in five, though small ones can be far off."}, "notes": ["The gradients are for atoms at rest. Vzz is the tensor's principal value of largest size. A coupling is the size of eQVzz/h, for the isotope's tabulated quadrupole moment Q (Stone, IAEA, INDC(NDS)-0833, 2021). A site's number counts its element's sites in the structure's order."], "caution": "Some of these results are doubtful; see the notes after them.", "structure": {"cell": {"a": 5.576, "b": 5.594, "c": 6.462, "alpha": 89.96, "beta": 106.94, "gamma": 99.75}, "sites": [["Zr", "1a", 0, 0, 0], ["Zr", "2i", 0.0051, 0.4983, 0.2576], ["Zr", "2i", 0.4789, 0.2492, 0.8664], ["Zr", "2i", 0.4931, 0.2361, 0.3766], ["N", "2i", 0.2492, 0.3765, 0.0651], ["N", "2i", 0.2594, 0.393, 0.5634], ["N", "2i", 0.2613, 0.8646, 0.3042], ["N", "2i", 0.2634, 0.8689, 0.8275]], "relaxed_in": "r²SCAN", "starting_structure": "a calculated one from the Open Quantum Materials Database"}, "values": {"sites": {"Zr1": {"Vzz_1e21_V_per_m2": 1.84, "asymmetry": 0.56, "isotope": "91Zr", "quadrupole_coupling_size_MHz": 7.82, "highest_NQR_line_MHz": 2.23}, "Zr2": {"Vzz_1e21_V_per_m2": 1.15, "asymmetry": 0.78, "isotope": "91Zr", "quadrupole_coupling_size_MHz": 4.91, "highest_NQR_line_MHz": 1.35}, "Zr3": {"Vzz_1e21_V_per_m2": 4.72, "asymmetry": 0.09, "isotope": "91Zr", "quadrupole_coupling_size_MHz": 20.1, "highest_NQR_line_MHz": 6.02}, "Zr4": {"Vzz_1e21_V_per_m2": -4.64, "asymmetry": 0.7, "isotope": "91Zr", "quadrupole_coupling_size_MHz": 19.7, "highest_NQR_line_MHz": 5.49}, "N1": {"Vzz_1e21_V_per_m2": -0.5, "asymmetry": 0.23, "Vzz_axis": "towards a neighbouring Zr", "isotope": "14N", "quadrupole_coupling_size_MHz": 0.247, "highest_NQR_line_MHz": 0.199}, "N2": {"Vzz_1e21_V_per_m2": 0.77, "asymmetry": 0.7, "Vzz_axis": "towards a neighbouring Zr", "isotope": "14N", "quadrupole_coupling_size_MHz": 0.382, "highest_NQR_line_MHz": 0.353}, "N3": {"Vzz_1e21_V_per_m2": 0.5, "asymmetry": 0.55, "Vzz_axis": "at 75° to its shortest bond (to Zr)", "isotope": "14N", "quadrupole_coupling_size_MHz": 0.248, "highest_NQR_line_MHz": 0.22}, "N4": {"Vzz_1e21_V_per_m2": -0.51, "asymmetry": 0.82, "Vzz_axis": "towards a neighbouring Zr", "isotope": "14N", "quadrupole_coupling_size_MHz": 0.254, "highest_NQR_line_MHz": 0.243}}}, "ground_state": {"method": "r²SCAN", "program": "dft", "energy_above_hull_meV_per_atom": 3, "magnetic_order": "none"}, "notes_on_the_results": {"notes": ["At N1, a coarser mesh of k-points changes the gradient by 5%.", "By Löwdin's projections, N2's p orbital along the axis of Vzz holds 1.40 electrons, and the two across it 1.43 each on average; N3's p orbital along the axis of Vzz holds 1.40 electrons, and the two across it 1.42 each on average; N4's p orbital along the axis of Vzz holds 1.44 electrons, and the two across it 1.41 each on average. These counts move charge from anions to cations, so they compare only between sites with like neighbours, and to about 0.03 electron. In our tests an imbalance of under 0.2 electron followed the gradient poorly.", "At Zr1, Zr2, Zr3 and Zr4, a coarser mesh of k-points may change the gradient by up to a quarter, or by 0.04 × 10²¹ V/m² where it is small.", "Where the asymmetry is near 1, Vzz's sign and axis say little."]}, "run_times": {"this_property": ["r²SCAN single point with electric field gradients, 2 runs (15 atoms): 14 s (486 k-points) and 26 s (1,120 k-points) on 16 vCPUs (AMD EPYC).", "r²SCAN single point (15 atoms, 486 k-points): 18 s on 16 vCPUs (AMD EPYC).", "Together these used 15 vCPU-minutes."]}}